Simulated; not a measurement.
{"formula": "VCrGa", "space_group": "I4mm", "property": "band gap and magnetic moments under pressure", "method": {"name": "r²SCAN, from cells of slightly less and more volume with the shape and atoms relaxed, at 0 K", "program": "dft", "known_error": "In our tests of r²SCAN on nine mostly stiff crystals without moments, the gap's dE/d ln V was on average 1.0 eV from the measured one and its dE/dP 7 meV per GPa, though a soft crystal's error per GPa can be many times that, and those tests say nothing of a magnet's slopes."}, "notes": ["The remaining notes are on the crystal's structure and ground state.", "r²SCAN can choose the wrong magnetic order, or give one to a crystal that really has none."], "caution": "The crystal's structure or ground state is in some doubt; see the notes after the results.", "values": {"gap_slope_with_pressure_meV_per_GPa": 13.8, "gap_slope_with_log_volume_eV": -1.68, "least_direct_gap_slope_with_log_volume_eV": 2.39, "log_moment_slope_with_log_volume": 1.89, "hydrostatic_bulk_modulus_GPa": 121}, "structure": {"cell": {"a": 3.143, "c": 8.374}, "sites": [["V", "2a", 0, 0, 0], ["Cr", "2a", 0, 0, 0.3507], ["Ga", "2a", 0, 0, 0.6781]], "relaxed_in": "r²SCAN", "starting_structure": "a calculated one from the Alexandria database"}, "ground_state": {"method": "r²SCAN", "program": "dft", "energy_above_hull_meV_per_atom": 0, "band_gap_eV": 0.24, "magnetic_order": "ferrimagnetic"}, "notes_on_the_results": {"notes": ["With 1% less and more volume (steps of 0.01 in ln V), and the shape and atoms relaxed, in the same magnetic order, the pressure changes by +1.24 and −1.18 GPa, which is a bulk modulus of 121 GPa. Each 1% of volume changes a by 0.34% and c by 0.32%.", "The r²SCAN gap changes by +17 meV when squeezed and by −17 meV when stretched, so dE/d ln V is −1.68 eV and dE/dP is 13.8 meV per GPa.", "The least direct gap changes by −24 meV when squeezed and by +24 meV when stretched, so its dE/d ln V is 2.39 eV and its dE/dP is −19.7 meV per GPa.", "The integral of the spin density's size, which is 1.55 μB per atom, changes by −1.90% when squeezed and by +1.88% when stretched, so d ln m/d ln V is 1.89.", "The remaining notes are on the crystal's structure and ground state.", "Calculated moments can open a gap as narrow as this crystal's in one that is really a metal, as r²SCAN's do in TaSe₂, though a real gap may also be wider."]}, "run_times": {"this_property": ["r²SCAN relaxation in a fixed cell, 5 runs (3 atoms, 864 k-points, spin-polarised): from 12 s (1 step) to 24 s (4 steps) on 4 vCPUs (AMD EPYC), summing to 85 s.", "r²SCAN single point with band energies, 3 runs (3 atoms, 864 k-points, bands at 290 k-points, spin-polarised): 16 to 20 s each on 4 vCPUs (AMD EPYC), summing to 54 s.", "Together these used 9.3 vCPU-minutes."]}}